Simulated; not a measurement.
{"formula": "TlSnBr2F", "space_group": "P2_1/m", "property": "band gap", "method": {"name": "HSE06, without phonons or spin–orbit coupling, but for the values that name the coupling", "program": "dft", "known_error": "In our tests on 150 semiconductors to which it gave 1 to 4 eV, HSE06 missed the measured gap by 0.3 eV on average, and was up to about 1 eV too narrow in ionic ones."}, "notes": ["The change that spin–orbit coupling makes to the gap is from HSE06 made self-consistent with it.", "In our tests on five halides of Tl or Pb, HSE06's gap with the coupling was 0.4 to 1.0 eV narrower than the measured one.", "Coordinates of k are in the reciprocal axes of the conventional cell."], "values": {"band_gap_eV": 3.26, "gap_type": "indirect", "valence_top_at": "Γ", "conduction_bottom_at": "zone-boundary point k = (0, 0.5, 0.5)", "least_direct_gap_eV": 3.44, "least_direct_gap_at": "zone-boundary point k = (0, 0.5, 0.5)", "band_gap_with_spin_orbit_eV": 3.13, "least_direct_gap_with_spin_orbit_eV": 3.32}, "structure": {"cell": {"a": 8.053, "b": 4.293, "c": 8.325, "beta": 108.12}, "sites": [["Tl", "2e", 0.1653, 0.25, 0.3698], ["Sn", "2e", 0.6403, 0.25, 0.1667], ["Br", "2e", 0.1343, 0.25, 0.8892], ["Br", "2e", 0.5376, 0.25, 0.6971], ["F", "2e", 0.8155, 0.25, 0.4059]], "relaxed_in": "r²SCAN+rVV10", "starting_structure": "a calculated one from the Alexandria database"}, "ground_state": {"method": "r²SCAN+rVV10", "program": "dft", "energy_above_hull_meV_per_atom": 24, "band_gap_eV": 2.84, "band_gap_with_spin_orbit_eV": 2.7, "magnetic_order": "none"}, "run_times": {"this_property": ["HSE06 single point with band energies, 2 runs (10 atoms): 11 s (12 k-points, bands at 2 k-points) and 20 s (48 k-points, bands at 7 k-points) on 16 vCPUs (Intel Xeon).", "HSE06+SOC single point with band energies (10 atoms, 12 k-points, bands at 2 k-points): 51 s on 16 vCPUs (Intel Xeon).", "Together these used 22 vCPU-minutes."]}}